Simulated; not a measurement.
{"formula": "Ru2WGa", "space_group": "Fm-3m", "property": "Mössbauer parameters", "of": {"nucleus": "99Ru"}, "method": {"name": "r²SCAN", "program": "dft", "known_error": "In our tests its isomer shifts missed 11 measured ones by 0.06 mm/s on average, of a range of 1.9."}, "notes": ["The parameters are for atoms at rest. Velocities are for the γ ray of 89.4 keV.", "The hyperfine field rests on the calculated magnetic order, leaves out its orbital and dipolar parts, which can be as large, and isn't given as a value. In our tests on two oxides, with parallel spins, it was 0.9 and 2.9 times the measured one.", "The isomer shift is against Ru metal, from the density at the nucleus by a straight line that is fitted to the measured shifts of 11 sites. Four of those are complex ions, which we calculated in salts of our own choice.", "The values leave out spin–orbit coupling."], "caution": "The crystal's structure or ground state is in some doubt; see the notes after the results.", "values": {"sites": {"Ru": {"isomer_shift_mm_per_s": -0.37, "quadrupole_coupling_mm_per_s": 0, "contact_hyperfine_field_T": null}}}, "structure": {"cell": {"a": 6.104}, "sites": [["Ru", "8c", 0.25, 0.25, 0.25], ["W", "4a", 0, 0, 0], ["Ga", "4b", 0.5, 0.5, 0.5]], "relaxed_in": "r²SCAN", "starting_structure": "a calculated one from the Alexandria database"}, "ground_state": {"method": "r²SCAN", "program": "dft", "energy_above_hull_meV_per_atom": 83, "magnetic_order": "ferromagnetic", "kind_of_order_is_decided_in_this_method": false}, "notes_on_the_results": {"notes": ["At Ru the calculation gives a contact hyperfine field of −8.2 T, counted as positive along the crystal's net spin moment.", "By Löwdin's projections, Ru's d orbitals hold 7.41 electrons. These counts move charge from anions to cations, so they compare only between sites with like neighbours, and to about 0.03 electron.", "The remaining notes are on the crystal's structure and ground state.", "The magnetic order is undecided, since the lowest states are too close to rank with confidence. DFT often gives a metal weak moments that the real one lacks, so this one's may not be real."]}, "run_times": {"this_property": ["r²SCAN single point with electric field gradients (4 atoms, 26×26×26 k-mesh, spin-polarised): 38 s on 16 vCPUs (Intel Xeon).", "r²SCAN single point with electric field gradients (4 atoms, 19×19×19 k-mesh, spin-polarised): 75 s on 4 vCPUs (Intel Xeon).", "r²SCAN single point (4 atoms, 16×16×16 k-mesh, spin-polarised): 39 s on 4 vCPUs (Intel Xeon).", "Together these used 18 vCPU-minutes."]}}